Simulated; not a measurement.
{"formula": "Ni6PtCu5", "space_group": "Immm", "property": "plasma frequency and Fermi velocity", "method": {"name": "r²SCAN", "program": "The DFT code and BoltzTraP2 26.3.1", "known_error": "In our tests on 28 metals, its plasma frequencies missed the measured ones by 13% in the median and were mostly too high, most of all in the magnets Fe and FeSn, at 1.7 and 2.6 times the measured."}, "notes": ["BoltzTraP2 interpolated the bands from 4847 irreducible k-points. The sums over the Fermi surface are at 300 K, without spin–orbit coupling. The plasma frequency is Drude's, unscreened. All electrons are taken to have one mean free path λ, which isn't calculated. Correlations that make electrons heavier are left out.", "These are the figures of the magnetic order that is given, and can change much with that order.", "The remaining notes are on the crystal's structure and ground state.", "r²SCAN can give a metal moments that are too large, or that the real one lacks, and can choose the wrong order."], "structure": {"cell": {"a": 3.552, "b": 7.152, "c": 10.672}, "sites": [["Ni", "4g", 0, 0.2548, 0], ["Ni", "8l", 0, 0.2482, 0.3317], ["Pt", "2b", 0, 0.5, 0.5], ["Cu", "2c", 0.5, 0.5, 0], ["Cu", "4i", 0, 0, 0.1721], ["Cu", "4j", 0.5, 0, 0.3344]], "relaxed_in": "r²SCAN", "starting_structure": "a calculated one from the Alexandria database"}, "values": {"plasma_frequency_eV": 4.55, "rms_fermi_velocity_1e5_m_per_s": 3.16, "resistivity_times_mean_free_path_1e-16_ohm_m2": 10.0, "lowest_plasma_frequency_eV": 4.32, "highest_plasma_frequency_eV": 4.79, "resistivity_times_mean_free_path_along_best_axis_1e-16_ohm_m2": 9.07, "resistivity_times_mean_free_path_along_worst_axis_1e-16_ohm_m2": 11.8, "spin_polarisation_of_current_percent": 52}, "ground_state": {"method": "r²SCAN", "program": "dft", "energy_above_hull_meV_per_atom": 85, "magnetic_order": "ferromagnetic"}, "notes_on_the_results": {"notes": ["The plasma frequency is 4.79 eV along a, 4.53 along c and 4.32 along b, with a root mean square of 4.55.", "The resistivity times λ is 9.07 × 10⁻¹⁶ Ω m² along a, 9.67 along c and 11.8 along b, with a harmonic mean of 10.0.", "The mean plasma frequency is 3.96 eV for the majority spin and 2.23 eV for the minority spin, which add in squares. In these sums the two spins have 0.19 and 0.71 states per eV and atom, with root-mean-square velocities of 5.99 and 1.75 × 10⁵ m/s. With one relaxation time, the current's spin polarisation is 52%, in favour of the majority spin."]}, "run_times": {"this_property": ["r²SCAN single point with band energies, 28 runs (12 atoms, 768 k-points, spin-polarised): from 23 s (bands at 323 k-points) to 2.1 min (bands at 324 k-points) on 16 vCPUs, summing to 30 min.", "BoltzTraP2, band interpolation and Boltzmann transport, 4 runs (12 atoms, 21 bands): from 29 s (244 irreducible k-points) to 48 s (1,701 irreducible k-points) on 4 vCPUs (AMD EPYC), summing to 2.4 min.", "BoltzTraP2, band interpolation and Boltzmann transport (12 atoms, 21 bands, 4,847 irreducible k-points): 1.8 min on 32 vCPUs (AMD EPYC).", "Together these used 9.2 vCPU-hours."]}}